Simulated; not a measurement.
{"formula": "AgGaGeSe4", "space_group": "I-4", "property": "Bader charges", "method": {"name": "r²SCAN+rVV10, with Bader's analysis of the density", "program": "our DFT code", "known_error": "In our tests on over 100 crystals, our DFT code's and VASP's mean charges of an element differed by 0.01 e in the median, and by about 0.3 e at most, in perchlorates, where our DFT code's match a calculation with all the electrons."}, "notes": ["A Bader charge is not an oxidation state: in a salt it's usually smaller, and in an alloy it also counts how the atoms share the space.", "Our own script averages the atoms' charges, and gives any maximum of the density on a bond between two like atoms of a non-metal or metalloid to those atoms.", "The remaining notes are on the crystal's structure and ground state.", "r²SCAN+rVV10 puts Cu's and Ag's filled d levels too high, so such a compound's gap is typically 0.6 to 1.1 eV too narrow, and can close."], "caution": "The crystal's structure or ground state is in some doubt; see the notes after the results.", "structure": {"cell": {"a": 5.887, "c": 10.25}, "sites": [["Ag", "2a", 0, 0, 0], ["Ga", "2b", 0, 0, 0.5], ["Ge", "2c", 0, 0.5, 0.25], ["Se", "8g", 0.2343, 0.2349, 0.3615]], "relaxed_in": "r²SCAN+rVV10", "starting_structure": "a calculated one from the Alexandria database"}, "values": {"mean_charges_e": {"Ag": 0.32, "Ga": 1.06, "Ge": 1.02, "Se": -0.6}, "mean_basin_volumes_Å3": {"Ag": 22.7, "Ga": 14.7, "Ge": 15.8, "Se": 31.1}}, "ground_state": {"method": "r²SCAN+rVV10", "program": "our DFT code", "energy_above_hull_meV_per_atom": 8, "magnetic_order": "none"}, "notes_on_the_results": {"notes": ["The remaining notes are on the crystal's structure and ground state.", "The crystal lies 8 meV per atom above another structure of this formula, one from our own calculations in space group I-4 too but with its atoms arranged differently."]}, "run_times": {"this_property": ["Our DFT code, r²SCAN+rVV10 single point with Bader charges (7 atoms, 245 k-points): 34 s on 4 vCPUs (AMD EPYC)."]}}